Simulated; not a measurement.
{"material": "Pd₃Sn on 6H-SiC(0001)", "family": "contacts to silicon carbide", "design": {"semiconductor": "6H-SiC", "face": "(0001)", "contact": "Pd3Sn"}, "name": "Pd₃Sn on 6H-SiC(0001)", "semiconductor": "6H-SiC", "semiconductor_face": "(0001)", "contact": "Pd3Sn", "contact_structure": "relaxed from COD 9004160", "contact_space_group": "Pm-3m", "spin": "none, so any magnetic order is left out", "terminating_element": null, "segregated_element": null, "method": "Periodic cells of alternating semiconductor and contact, each with two interfaces and its own orientation of the contact, which takes the strain. The learned potential PET-MAD chose each cell's endings and arrangement. Our DFT code then relaxed all but the semiconductor's middle in r²SCAN (PAW, 480 eV). A barrier joins r²SCAN's Fermi level to the bulk's HSE06 band edges through the electrostatic potential in that middle, with spin–orbit coupling in the valence edge. It is the named face's, and the interface energy is the mean of that face's and the opposite one's. The interface energy is against the bulk semiconductor and the strained contact, whose strain energy is the learned potential's, at the chemical potentials given, which are in the middle of any range that is left free, and against the pure element for any added atoms. That with no reservoir has each cell at the potentials that favour it least, of those that the two crystals allow. A relaxation has settled once its forces are under 0.12 eV/Å and the next step promises under 0.03 eV, or once they are under 0.35 eV/Å and two steps have gained under 0.03 eV.", "check_against_measurements": {"summary": "This method failed its comparison with measurements on such contacts. Against 8 published barriers of cleanly laid or reacted contacts on bare 6H-SiC, it was 0.39 eV off (root mean square), and 0.18 eV too high on average. Seven more, on oxygen-covered 3C-SiC, were 0.71 eV too low. Over all 15, the difference between two contacts was 0.51 eV off, which is worse than the 0.41 eV of predicting none, and had the right sign in only 12 of 23 pairs that differ by 0.2 eV or more. Most compounds, and interface energies, are unchecked. The calculated gaps are 0.11 to 0.14 eV under the measured ones in Hara's thesis (Kyoto University). So these values are this method's, and aren't known to be a real contact's.", "properties": {}}, "notes": ["on this polar face the barrier is rough, as the potential's slope in the semiconductor's middle is followed in a straight line to the face", "every interface is clean and at 0 K; the search lets the outer 3 to 4 Å of each crystal mix, which for a reactive metal can take up most or all of the contact, as that may be only 11 Å thick", "the search is short and can miss the lowest arrangement, and the barriers have no image lowering or band bending", "the k-mesh is shifted to leave out the zone's centre, so states at a band's very edge aren't sampled; a negative barrier means that the Fermi level lies in the band, and its size is rough", "VASP supplied the band edges' small steps from the k-mesh to the true extrema, and the spin–orbit shift", "the search could add or remove outer atoms, so the element that meets the contact needn't be the one that usually ends this face"], "caution": "Some of these results are doubtful; see the notes after them.", "electron_barrier_eV": 1.21, "hole_barrier_eV": 1.7, "hse06_band_gap_eV": 2.91, "interface_energy_J_per_m2": 1.01, "interface_energy_with_no_reservoir_J_per_m2": 1.78, "values_are": "means over the cells", "cells_without_a_result": 0, "barrier_standard_error_eV": 0.18, "barrier_standard_error_is": "from these cells' scatter", "chemical_potentials_against_the_elements_eV": {"Si": -0.36, "C": -0.36, "Pd": -0.36, "Sn": -1.08}, "cells": [{"contact_face": "(100)", "contact_strains_percent": [-2.1, -5.8], "area_angstrom2": 73.8, "formula": "C72Pd53Si81Sn15", "electron_barrier_eV": 0.89, "hole_barrier_eV": 2.01, "interface_energy_J_per_m2": 1.1, "rough_electron_barrier_at_the_opposite_face_eV": 1.04, "k_mesh": [6, 2, 1], "largest_force_eV_per_angstrom": 0.058, "relaxation_settled": true, "thickest_mixed_layer_angstrom": 0.0, "contact_atoms": 68, "contact_atoms_over_3.6_angstrom_from_the_semiconductors": 50, "structure_from_the_learned_potential": {"lattice_angstrom": [[0.0, 5.329, 0.0], [-13.845, -2.664, 0.0], [-0.583, 1.824, 36.529]], "species": ["Sn", "Sn", "Sn", "Sn", "Sn", "Pd", "Pd", "Pd", "Pd", "Pd", "Pd", "Pd", "Pd", "Pd", "Pd", "Pd", "Pd", "Pd", "Pd", "Si", "Si", "Si", "Si", "Si", "Si", "Si", "Si", "Si", "C", "C", "C", "C", "C", "C", "C", "C", "C", "Si", "Si", "Si", "Si", "Si", "Si", "Si", "Si", "Si", "C", "C", "C", "C", "C", "C", "C", "C", "C", "Si", "Si", "Si", "Si", "Si", "Si", "Si", "Si", "Si", "C", "C", "C", "C", "C", "C", "C", "C", "C", "Si", "Si", "Si", "Si", "Si", "Si", "Si", "Si", "Si", "C", "C", "C", "C", "C", "C", "C", "C", "C", "Si", "Si", "Si", "Si", "Si", "Si", "Si", "Si", "Si", "C", "C", "C", "C", "C", "C", "C", "C", "C", "Si", "Si", "Si", "Si", "Si", "Si", "Si", "Si", "Si", "C", "C", "C", "C", "C", "C", "C", "C", "C", "Si", "Si", "Si", "Si", "Si", "Si", "Si", "Si", "Si", "C", "C", "C", "C", "C", "C", "C", "C", "C", "Si", "Si", "Si", "Si", "Si", "Si", "Si", "Si", "Si", "C", "C", "C", "C", "C", "C", "C", "C", "C", "Si", "Si", "Si", "Si", "Si", "Si", "Si", "Si", "Si", "Pd", "Pd", "Pd", "Pd", "Pd", "Pd", "Pd", "Pd", "Pd", "Pd", "Pd", "Pd", "Pd", "Pd", "Sn", "Sn", "Sn", "Sn", "Sn", "Pd", "Pd", "Pd", "Pd", "Pd", "Pd", "Pd", "Pd", "Pd", "Pd", "Pd", "Pd", "Pd", "Pd", "Pd", "Sn", "Sn", "Sn", "Sn", "Sn", "Pd", "Pd", "Pd", "Pd", "Pd", "Pd", "Pd", "Pd", "Pd", "Pd"], "cartesian_positions_angstrom": [[-10.136, 2.158, -13.662], [-12.901, -0.511, -13.661], [-7.393, -0.434, -13.632], [-1.803, 4.896, -13.627], [-4.594, 2.06, -13.565], [-7.358, 2.26, -13.61], [-1.832, 2.26, -13.609], [-4.603, -0.662, -13.562], [-12.904, 2.146, -13.467], [-10.134, -0.512, -13.461], [-2.857, 3.71, -11.288], [-6.368, 3.71, -11.283], [-0.044, 3.213, -11.275], [-9.181, 3.213, -11.27], [-11.082, 1.049, -11.259], [-11.986, -1.617, -11.26], [-7.413, 1.027, -11.169], [-1.818, 1.03, -11.165], [-4.615, 0.613, -11.151], [-12.624, 1.934, -9.754], [-10.45, -0.73, -9.754], [-13.814, -1.216, -9.748], [-1.285, 4.572, -9.74], [-9.258, 1.447, -9.745], [-7.944, -0.758, -9.737], [-4.612, 4.108, -9.706], [-5.883, 1.962, -9.699], [-3.35, 1.964, -9.696], [-12.32, 1.776, -7.884], [-10.756, -0.888, -7.885], [-13.841, -0.898, -7.88], [-9.237, 1.766, -7.878], [-1.536, 4.443, -7.872], [-7.695, -0.886, -7.869], [-4.616, -0.891, -7.848], [-6.149, 1.785, -7.847], [-3.083, 1.785, -7.844], [-10.776, 2.662, -7.268], [-12.302, -0.003, -7.269], [-3.076, 0.0, -7.245], [-6.156, 0.001, -7.245], [-1.532, 2.664, -7.251], [-7.7, 2.664, -7.251], [-13.845, 2.663, -7.21], [-9.232, -0.002, -7.209], [-4.616, 2.669, -7.183], [-12.306, -0.001, -5.367], [-9.231, 0.0, -5.332], [-10.771, 2.664, -5.367], [-6.157, -0.0, -5.352], [-7.696, 2.664, -5.357], [-3.076, 0.0, -5.352], [-4.617, 2.665, -5.314], [-0.001, -0.0, -5.332], [-1.536, 2.665, -5.357], [0.002, 1.779, -4.717], [-10.772, -0.891, -4.719], [-12.304, 1.773, -4.719], [-7.692, -0.89, -4.714], [-9.234, 1.78, -4.717], [-4.616, 4.446, -4.71], [-6.16, 1.774, -4.711], [-1.54, 4.439, -4.714], [-3.072, 1.775, -4.712], [0.0, 1.776, -2.831], [-10.768, -0.888, -2.831], [-12.307, 1.776, -2.831], [-7.692, -0.888, -2.831], [-9.23, 1.776, -2.831], [-4.615, 4.441, -2.831], [-6.153, 1.776, -2.831], [-1.538, 4.441, -2.831], [-3.077, 1.776, -2.831], [-1.538, 0.888, -2.204], [-12.307, -1.776, -2.204], [0.0, 3.553, -2.204], [-9.23, -1.776, -2.204], [-10.768, 0.888, -2.204], [-6.153, 3.553, -2.204], [-7.692, 0.888, -2.204], [-3.077, 3.553, -2.204], [-4.615, 0.888, -2.204], [-1.538, 0.888, -0.317], [-12.307, -1.776, -0.317], [0.0, 3.553, -0.317], [-9.23, -1.776, -0.317], [-10.768, 0.888, -0.317], [-6.153, 3.553, -0.317], [-7.692, 0.888, -0.317], [-3.077, 3.553, -0.317], [-4.615, 0.888, -0.317], [-12.307, 0.0, 0.314], [-9.23, 0.0, 0.314], [-10.768, 2.664, 0.314], [-6.153, 0.0, 0.314], [-7.692, 2.664, 0.314], [-3.077, 0.0, 0.314], [-4.615, 2.664, 0.314], [0.0, 0.0, 0.314], [-1.538, 2.664, 0.314], [-12.307, 0.0, 2.206], [-9.23, 0.0, 2.206], [-10.768, 2.664, 2.206], [-6.153, 0.0, 2.206], [-7.692, 2.664, 2.206], [-3.077, 0.0, 2.206], [-4.615, 2.664, 2.206], [0.0, 0.0, 2.206], [-1.538, 2.664, 2.206], [-1.538, 0.888, 2.831], [-12.307, -1.776, 2.831], [0.0, 3.553, 2.831], [-9.23, -1.776, 2.831], [-10.768, 0.888, 2.831], [-6.153, 3.553, 2.831], [-7.692, 0.888, 2.831], [-3.077, 3.553, 2.831], [-4.615, 0.888, 2.831], [-1.539, 0.889, 4.724], [-12.307, -1.776, 4.724], [0.0, 3.553, 4.725], [-9.23, -1.775, 4.724], [-10.768, 0.889, 4.726], [-6.153, 3.554, 4.723], [-7.692, 0.89, 4.725], [-3.076, 3.554, 4.725], [-4.616, 0.889, 4.725], [-0.001, 1.776, 5.344], [-10.769, -0.889, 5.344], [-12.307, 1.778, 5.346], [-7.691, -0.888, 5.343], [-9.23, 1.779, 5.346], [-4.615, 4.441, 5.344], [-6.154, 1.778, 5.345], [-1.538, 4.442, 5.345], [-3.077, 1.777, 5.344], [-7.692, -0.889, 7.241], [-13.847, -0.889, 7.242], [-4.615, 4.441, 7.243], [-10.768, -0.889, 7.243], [-3.077, 1.777, 7.244], [-6.154, 1.779, 7.244], [-1.538, 4.444, 7.245], [-12.307, 1.778, 7.247], [-9.23, 1.78, 7.246], [-9.228, 0.001, 7.851], [-12.309, -0.001, 7.852], [-3.078, 0.0, 7.858], [-4.614, 2.665, 7.859], [-6.156, 0.001, 7.854], [-1.537, 2.667, 7.855], [-10.769, 2.665, 7.864], [-13.846, 2.667, 7.865], [-7.69, 2.667, 7.865], [-9.23, -0.002, 9.76], [-12.31, -0.004, 9.761], [-6.161, 0.005, 9.765], [-1.535, 2.669, 9.766], [-3.085, -0.007, 9.773], [-4.609, 2.658, 9.774], [-0.007, 0.01, 9.781], [-7.69, 2.676, 9.781], [-10.772, 2.658, 9.782], [-10.767, -0.863, 10.421], [-4.636, -0.879, 10.429], [-3.056, 1.78, 10.431], [-12.318, 1.762, 10.438], [-9.224, 1.761, 10.437], [-6.137, 1.765, 10.44], [-1.558, 4.429, 10.443], [-13.835, -0.879, 10.456], [-7.7, -0.875, 10.458], [-10.773, 2.778, 12.181], [-7.624, 2.513, 12.21], [-0.088, 5.172, 12.225], [-4.535, 2.802, 12.243], [-3.169, 0.142, 12.265], [-1.407, 2.525, 12.336], [-6.264, -0.124, 12.347], [-12.258, 0.062, 12.35], [-9.248, 0.034, 12.357], [-2.42, 3.985, 14.515], [-5.164, 1.303, 14.519], [-13.488, -1.328, 14.526], [-7.946, -1.321, 14.532], [-10.717, 1.314, 14.54], [-10.716, -1.319, 14.558], [-7.944, 1.314, 14.581], [-13.487, 1.313, 14.584], [-5.174, 3.984, 14.59], [-2.413, 1.326, 14.594], [-9.332, -0.009, 16.655], [-6.566, 2.66, 16.63], [-1.031, 2.661, 16.646], [-12.101, 2.662, 16.636], [-3.788, -0.016, 16.66], [-12.105, -0.006, 16.649], [-9.335, 2.658, 16.634], [-3.799, 2.65, 16.643], [-1.023, -0.005, 16.644], [-6.558, -0.002, 16.657], [-10.725, 1.338, 18.738], [-7.952, -1.368, 18.74], [-2.405, 3.964, 18.745], [-13.481, -1.334, 18.74], [-5.181, 1.36, 18.739], [-10.718, -1.331, 18.74], [-7.948, 1.306, 18.74], [-2.411, 1.306, 18.745], [-13.484, 1.329, 18.741], [-5.179, 4.01, 18.746], [-9.342, 0.019, 20.822], [-6.563, 2.647, 20.865], [-1.018, 2.669, 20.85], [-12.104, 2.637, 20.854], [-3.799, -0.015, 20.803], [-12.102, -0.027, 20.852], [-9.344, 2.674, 20.848], [-3.8, 2.649, 20.867], [-1.019, 0.016, 20.825], [-6.563, -0.017, 20.799]]}, "structure_relaxed_in_r2scan": {"lattice_angstrom": [[0.0, 5.329, 0.0], [-13.845, -2.664, 0.0], [-0.57, 1.77, 36.565]], "species": ["Sn", "Sn", "Sn", "Sn", "Sn", "Pd", "Pd", "Pd", "Pd", "Pd", "Pd", "Pd", "Pd", "Pd", "Pd", "Pd", "Pd", "Pd", "Pd", "Si", "Si", "Si", "Si", "Si", "Si", "Si", "Si", "Si", "C", "C", "C", "C", "C", "C", "C", "C", "C", "Si", "Si", "Si", "Si", "Si", "Si", "Si", "Si", "Si", "C", "C", "C", "C", "C", "C", "C", "C", "C", "Si", "Si", "Si", "Si", "Si", "Si", "Si", "Si", "Si", "C", "C", "C", "C", "C", "C", "C", "C", "C", "Si", "Si", "Si", "Si", "Si", "Si", "Si", "Si", "Si", "C", "C", "C", "C", "C", "C", "C", "C", "C", "Si", "Si", "Si", "Si", "Si", "Si", "Si", "Si", "Si", "C", "C", "C", "C", "C", "C", "C", "C", "C", "Si", "Si", "Si", "Si", "Si", "Si", "Si", "Si", "Si", "C", "C", "C", "C", "C", "C", "C", "C", "C", "Si", "Si", "Si", "Si", "Si", "Si", "Si", "Si", "Si", "C", "C", "C", "C", "C", "C", "C", "C", "C", "Si", "Si", "Si", "Si", "Si", "Si", "Si", "Si", "Si", "C", "C", "C", "C", "C", "C", "C", "C", "C", "Si", "Si", "Si", "Si", "Si", "Si", "Si", "Si", "Si", "Pd", "Pd", "Pd", "Pd", "Pd", "Pd", "Pd", "Pd", "Pd", "Pd", "Pd", "Pd", "Pd", "Pd", "Sn", "Sn", "Sn", "Sn", "Sn", "Pd", "Pd", "Pd", "Pd", "Pd", "Pd", "Pd", "Pd", "Pd", "Pd", "Pd", "Pd", "Pd", "Pd", "Pd", "Sn", "Sn", "Sn", "Sn", "Sn", "Pd", "Pd", "Pd", "Pd", "Pd", "Pd", "Pd", "Pd", "Pd", "Pd"], "cartesian_positions_angstrom": [[-10.146, 2.182, -13.671], [-12.905, -0.477, -13.672], [-7.369, -0.38, -13.634], [-1.845, 4.949, -13.633], [-4.602, 2.056, -13.549], [-7.363, 2.321, -13.629], [-1.841, 2.32, -13.623], [-4.612, -0.666, -13.574], [-12.945, 2.176, -13.473], [-10.116, -0.492, -13.468], [-2.848, 3.714, -11.283], [-6.38, 3.712, -11.279], [-0.024, 3.209, -11.267], [-9.203, 3.211, -11.264], [-11.088, 1.071, -11.262], [-11.982, -1.592, -11.259], [-7.398, 1.048, -11.174], [-1.83, 1.047, -11.173], [-4.614, 0.581, -11.149], [-12.63, 1.95, -9.753], [-10.443, -0.714, -9.752], [-13.841, -1.229, -9.74], [-1.278, 4.579, -9.741], [-9.232, 1.436, -9.74], [-7.949, -0.749, -9.741], [-4.614, 4.103, -9.697], [-5.857, 1.959, -9.696], [-3.37, 1.961, -9.697], [-12.319, 1.774, -7.885], [-10.754, -0.89, -7.885], [-13.843, -0.905, -7.877], [-9.23, 1.76, -7.877], [-1.534, 4.44, -7.873], [-7.694, -0.889, -7.873], [-4.614, -0.898, -7.842], [-6.142, 1.784, -7.846], [-3.085, 1.784, -7.846], [-10.771, 2.658, -7.276], [-12.303, -0.006, -7.276], [-3.075, -0.001, -7.252], [-6.153, -0.001, -7.252], [-1.533, 2.662, -7.257], [-7.695, 2.662, -7.258], [-13.844, 2.658, -7.207], [-9.229, -0.007, -7.207], [-4.614, 2.666, -7.178], [-12.305, -0.002, -5.365], [-9.23, -0.002, -5.329], [-10.77, 2.662, -5.365], [-6.155, -0.002, -5.35], [-7.694, 2.664, -5.354], [-3.074, -0.001, -5.35], [-4.615, 2.662, -5.31], [0.0, -0.002, -5.329], [-1.535, 2.664, -5.354], [0.003, 1.778, -4.722], [-10.772, -0.892, -4.724], [-12.303, 1.772, -4.724], [-7.69, -0.891, -4.718], [-9.232, 1.779, -4.722], [-4.614, 4.444, -4.715], [-6.159, 1.773, -4.716], [-1.54, 4.438, -4.718], [-3.071, 1.774, -4.716], [0.0, 1.776, -2.831], [-10.768, -0.888, -2.831], [-12.307, 1.776, -2.831], [-7.692, -0.888, -2.831], [-9.23, 1.776, -2.831], [-4.615, 4.441, -2.831], [-6.153, 1.776, -2.831], [-1.538, 4.441, -2.831], [-3.077, 1.776, -2.831], [-1.538, 0.888, -2.204], [-12.307, -1.776, -2.204], [0.0, 3.553, -2.204], [-9.23, -1.776, -2.204], [-10.768, 0.888, -2.204], [-6.153, 3.553, -2.204], [-7.692, 0.888, -2.204], [-3.077, 3.553, -2.204], [-4.615, 0.888, -2.204], [-1.538, 0.888, -0.317], [-12.307, -1.776, -0.317], [0.0, 3.553, -0.317], [-9.23, -1.776, -0.317], [-10.768, 0.888, -0.317], [-6.153, 3.553, -0.317], [-7.692, 0.888, -0.317], [-3.077, 3.553, -0.317], [-4.615, 0.888, -0.317], [-12.307, 0.0, 0.314], [-9.23, 0.0, 0.314], [-10.768, 2.664, 0.314], [-6.153, 0.0, 0.314], [-7.692, 2.664, 0.314], [-3.077, 0.0, 0.314], [-4.615, 2.664, 0.314], [0.0, 0.0, 0.314], [-1.538, 2.664, 0.314], [-12.307, 0.0, 2.206], [-9.23, 0.0, 2.206], [-10.768, 2.664, 2.206], [-6.153, 0.0, 2.206], [-7.692, 2.664, 2.206], [-3.077, 0.0, 2.206], [-4.615, 2.664, 2.206], [0.0, 0.0, 2.206], [-1.538, 2.664, 2.206], [-1.538, 0.888, 2.831], [-12.307, -1.776, 2.831], [0.0, 3.553, 2.831], [-9.23, -1.776, 2.831], [-10.768, 0.888, 2.831], [-6.153, 3.553, 2.831], [-7.692, 0.888, 2.831], [-3.077, 3.553, 2.831], [-4.615, 0.888, 2.831], [-1.54, 0.889, 4.718], [-12.307, -1.776, 4.718], [0.001, 3.554, 4.72], [-9.23, -1.775, 4.718], [-10.768, 0.889, 4.722], [-6.153, 3.553, 4.717], [-7.692, 0.89, 4.721], [-3.076, 3.554, 4.719], [-4.616, 0.889, 4.719], [-0.001, 1.776, 5.342], [-10.769, -0.889, 5.343], [-12.306, 1.779, 5.346], [-7.691, -0.889, 5.341], [-9.231, 1.78, 5.346], [-4.615, 4.44, 5.343], [-6.154, 1.779, 5.345], [-1.538, 4.443, 5.343], [-3.078, 1.777, 5.342], [-7.691, -0.888, 7.229], [-13.847, -0.888, 7.23], [-4.615, 4.441, 7.232], [-10.769, -0.89, 7.232], [-3.079, 1.778, 7.232], [-6.154, 1.781, 7.237], [-1.538, 4.445, 7.234], [-12.306, 1.78, 7.24], [-9.232, 1.782, 7.24], [-9.229, 0.0, 7.849], [-12.309, -0.001, 7.852], [-3.079, 0.001, 7.856], [-4.613, 2.666, 7.862], [-6.155, 0.002, 7.852], [-1.538, 2.666, 7.852], [-10.77, 2.666, 7.873], [-13.846, 2.669, 7.866], [-7.692, 2.67, 7.867], [-9.226, -0.003, 9.734], [-12.314, -0.005, 9.741], [-6.154, 0.007, 9.74], [-1.541, 2.67, 9.74], [-3.08, -0.006, 9.753], [-4.61, 2.658, 9.766], [-0.001, 0.014, 9.765], [-7.694, 2.681, 9.765], [-10.77, 2.656, 9.782], [-10.767, -0.855, 10.408], [-4.632, -0.874, 10.421], [-3.056, 1.777, 10.428], [-12.32, 1.755, 10.432], [-9.223, 1.753, 10.428], [-6.145, 1.766, 10.413], [-1.554, 4.43, 10.41], [-13.847, -0.871, 10.443], [-7.694, -0.865, 10.446], [-10.775, 2.853, 12.204], [-7.602, 2.5, 12.213], [-0.137, 5.129, 12.238], [-4.513, 2.899, 12.293], [-3.222, 0.243, 12.334], [-1.358, 2.477, 12.404], [-6.314, -0.14, 12.416], [-12.242, 0.132, 12.415], [-9.26, 0.094, 12.423], [-2.453, 3.97, 14.531], [-5.123, 1.284, 14.548], [-13.446, -1.362, 14.558], [-7.982, -1.342, 14.575], [-10.717, 1.34, 14.58], [-10.715, -1.306, 14.6], [-7.924, 1.302, 14.594], [-13.505, 1.292, 14.612], [-5.206, 3.967, 14.638], [-2.378, 1.308, 14.654], [-9.331, -0.013, 16.699], [-6.562, 2.642, 16.636], [-1.016, 2.639, 16.665], [-12.102, 2.663, 16.673], [-3.791, -0.029, 16.703], [-12.097, -0.002, 16.683], [-9.333, 2.646, 16.662], [-3.786, 2.64, 16.67], [-1.024, -0.027, 16.667], [-6.565, -0.018, 16.692], [-10.728, 1.344, 18.782], [-7.946, -1.408, 18.777], [-2.388, 3.932, 18.779], [-13.48, -1.335, 18.78], [-5.183, 1.375, 18.768], [-10.709, -1.333, 18.754], [-7.949, 1.282, 18.765], [-2.413, 1.285, 18.77], [-13.48, 1.326, 18.764], [-5.177, 4.011, 18.76], [-9.332, 0.014, 20.848], [-6.551, 2.642, 20.917], [-1.007, 2.67, 20.905], [-12.109, 2.625, 20.897], [-3.805, -0.028, 20.81], [-12.087, -0.042, 20.895], [-9.339, 2.666, 20.9], [-3.792, 2.638, 20.91], [-1.024, 0.017, 20.849], [-6.557, -0.022, 20.806]]}}, {"contact_face": "(111)", "contact_strains_percent": [-5.8, -5.8], "area_angstrom2": 24.6, "formula": "C24Pd16Si29Sn4", "electron_barrier_eV": 1.52, "hole_barrier_eV": 1.39, "interface_energy_J_per_m2": 0.54, "rough_electron_barrier_at_the_opposite_face_eV": 0.95, "k_mesh": [6, 6, 1], "largest_force_eV_per_angstrom": 0.095, "relaxation_settled": true, "thickest_mixed_layer_angstrom": 3.2, "contact_atoms": 20, "contact_atoms_over_3.6_angstrom_from_the_semiconductors": 4, "structure_from_the_learned_potential": {"lattice_angstrom": [[0.0, 5.329, 0.0], [-4.615, -2.664, 0.0], [0.997, 1.995, 36.321]], "species": ["Si", "Pd", "Pd", "Sn", "Pd", "Pd", "Pd", "Si", "Si", "Si", "C", "C", "C", "Si", "Si", "Si", "C", "C", "C", "Si", "Si", "Si", "C", "C", "C", "Si", "Si", "Si", "C", "C", "C", "Si", "Si", "Si", "C", "C", "C", "Si", "Si", "Si", "C", "C", "C", "Si", "Si", "Si", "C", "C", "C", "Si", "Si", "Si", "C", "C", "C", "Si", "Si", "Si", "Pd", "Pd", "Pd", "Si", "Pd", "Pd", "Sn", "Pd", "Pd", "Sn", "Pd", "Pd", "Pd", "Sn", "Pd"], "cartesian_positions_angstrom": [[-3.023, -0.018, -14.312], [-0.369, 1.494, -13.712], [-3.043, 2.228, -13.672], [-0.865, 4.024, -13.211], [-2.767, -0.176, -11.381], [-4.548, -2.324, -11.2], [-1.796, 2.44, -11.175], [-1.255, 4.281, -9.762], [-4.581, -0.543, -9.718], [-3.37, 1.573, -9.714], [-1.542, -0.886, -7.891], [-4.612, -0.884, -7.863], [-3.08, 1.772, -7.86], [-1.544, 2.665, -7.242], [-0.004, 0.005, -7.24], [-3.073, -0.002, -7.233], [-3.074, -0.003, -5.346], [-0.004, 0.002, -5.35], [-1.542, 2.666, -5.35], [-0.001, 1.778, -4.717], [-1.538, 4.441, -4.714], [-3.079, 1.776, -4.717], [0.0, 1.776, -2.831], [-1.538, 4.441, -2.831], [-3.077, 1.776, -2.831], [-1.538, 0.888, -2.204], [-3.077, -1.776, -2.204], [0.0, 3.553, -2.204], [-1.538, 0.888, -0.317], [-3.077, -1.776, -0.317], [0.0, 3.553, -0.317], [-3.077, 0.0, 0.314], [0.0, 0.0, 0.314], [-1.538, 2.664, 0.314], [-3.077, 0.0, 2.206], [0.0, 0.0, 2.206], [-1.538, 2.664, 2.206], [-1.538, 0.888, 2.831], [-3.077, -1.776, 2.831], [0.0, 3.553, 2.831], [-1.536, 0.887, 4.72], [-3.075, -1.779, 4.72], [-0.0, 3.553, 4.72], [0.003, 1.777, 5.347], [-1.54, 4.441, 5.35], [-3.076, 1.772, 5.348], [-4.611, -0.884, 7.236], [-3.076, 1.774, 7.238], [-1.542, 4.444, 7.241], [-4.614, 2.668, 7.856], [-1.537, 2.664, 7.857], [-3.078, 0.002, 7.889], [-4.611, 2.67, 9.743], [-1.535, 2.659, 9.746], [-3.079, 0.001, 9.821], [-1.514, 4.43, 10.392], [-3.079, 1.801, 10.411], [-0.017, 1.765, 10.433], [-1.065, 4.123, 12.683], [-3.03, 2.27, 12.721], [-0.381, 1.496, 12.758], [-3.004, -0.004, 13.129], [-2.757, -1.316, 15.087], [-1.878, 1.334, 15.182], [-0.026, 4.672, 15.179], [-3.835, 0.444, 17.155], [-3.81, -2.203, 17.536], [-1.482, 1.821, 17.86], [-1.51, -0.826, 17.653], [-0.853, 0.475, 20.523], [-0.92, 3.154, 20.174], [-3.21, -0.847, 19.87], [-3.241, 1.759, 19.941]]}, "structure_relaxed_in_r2scan": {"lattice_angstrom": [[0.0, 5.329, 0.0], [-4.615, -2.664, 0.0], [0.899, 1.969, 36.406]], "species": ["Si", "Pd", "Pd", "Sn", "Pd", "Pd", "Pd", "Si", "Si", "Si", "C", "C", "C", "Si", "Si", "Si", "C", "C", "C", "Si", "Si", "Si", "C", "C", "C", "Si", "Si", "Si", "C", "C", "C", "Si", "Si", "Si", "C", "C", "C", "Si", "Si", "Si", "C", "C", "C", "Si", "Si", "Si", "C", "C", "C", "Si", "Si", "Si", "C", "C", "C", "Si", "Si", "Si", "Pd", "Pd", "Pd", "Si", "Pd", "Pd", "Sn", "Pd", "Pd", "Sn", "Pd", "Pd", "Pd", "Sn", "Pd"], "cartesian_positions_angstrom": [[-3.039, -0.021, -14.378], [-0.346, 1.493, -13.722], [-3.018, 2.212, -13.675], [-0.846, 4.028, -13.194], [-2.79, -0.176, -11.354], [-4.588, -2.323, -11.2], [-1.82, 2.456, -11.176], [-1.268, 4.281, -9.75], [-4.599, -0.54, -9.717], [-3.381, 1.581, -9.718], [-1.543, -0.885, -7.883], [-4.612, -0.882, -7.861], [-3.085, 1.769, -7.862], [-1.545, 2.664, -7.244], [-0.004, 0.004, -7.24], [-3.076, -0.002, -7.227], [-3.074, -0.002, -5.339], [-0.003, 0.002, -5.346], [-1.542, 2.665, -5.349], [-0.002, 1.777, -4.718], [-1.538, 4.44, -4.716], [-3.078, 1.777, -4.718], [0.0, 1.776, -2.831], [-1.538, 4.441, -2.831], [-3.077, 1.776, -2.831], [-1.538, 0.888, -2.204], [-3.077, -1.776, -2.204], [0.0, 3.553, -2.204], [-1.538, 0.888, -0.317], [-3.077, -1.776, -0.317], [0.0, 3.553, -0.317], [-3.077, 0.0, 0.314], [0.0, 0.0, 0.314], [-1.538, 2.664, 0.314], [-3.077, 0.0, 2.206], [0.0, 0.0, 2.206], [-1.538, 2.664, 2.206], [-1.538, 0.888, 2.831], [-3.077, -1.776, 2.831], [0.0, 3.553, 2.831], [-1.542, 0.89, 4.716], [-3.08, -1.776, 4.716], [-0.006, 3.556, 4.715], [-0.002, 1.78, 5.345], [-1.546, 4.444, 5.348], [-3.082, 1.775, 5.347], [-4.617, -0.88, 7.228], [-3.085, 1.776, 7.232], [-1.549, 4.448, 7.234], [-4.622, 2.674, 7.857], [-1.545, 2.667, 7.853], [-3.086, 0.006, 7.89], [-4.62, 2.68, 9.741], [-1.544, 2.668, 9.734], [-3.085, 0.01, 9.81], [-1.523, 4.437, 10.397], [-3.084, 1.81, 10.415], [-0.025, 1.779, 10.425], [-1.037, 4.159, 12.689], [-2.981, 2.277, 12.735], [-0.343, 1.532, 12.766], [-2.971, 0.017, 13.086], [-2.75, -1.329, 15.029], [-1.87, 1.32, 15.183], [-0.026, 4.642, 15.173], [-3.786, 0.427, 17.131], [-3.736, -2.218, 17.467], [-1.42, 1.83, 17.827], [-1.444, -0.811, 17.76], [-0.893, 0.43, 20.648], [-0.963, 3.108, 20.263], [-3.267, -0.897, 19.833], [-3.268, 1.715, 19.88]]}}, {"contact_face": "(110)", "contact_strains_percent": [2.5, -5.8], "area_angstrom2": 65.6, "formula": "C64Pd41Si73Sn12", "electron_barrier_eV": 1.23, "hole_barrier_eV": 1.68, "interface_energy_J_per_m2": 1.38, "rough_electron_barrier_at_the_opposite_face_eV": 0.86, "k_mesh": [6, 2, 1], "largest_force_eV_per_angstrom": 0.038, "relaxation_settled": true, "thickest_mixed_layer_angstrom": 1.2, "contact_atoms": 53, "contact_atoms_over_3.6_angstrom_from_the_semiconductors": 33, "structure_from_the_learned_potential": {"lattice_angstrom": [[0.0, 5.329, 0.0], [-12.307, 0.0, 0.0], [-3.288, -0.13, 35.634]], "species": ["Pd", "Pd", "Pd", "Pd", "Pd", "Pd", "Sn", "Pd", "Sn", "Sn", "Pd", "Pd", "Pd", "Pd", "Pd", "Pd", "Pd", "Pd", "Pd", "Si", "Si", "Si", "Si", "Si", "Si", "Si", "Si", "C", "C", "C", "C", "C", "C", "C", "C", "Si", "Si", "Si", "Si", "Si", "Si", "Si", "Si", "C", "C", "C", "C", "C", "C", "C", "C", "Si", "Si", "Si", "Si", "Si", "Si", "Si", "Si", "C", "C", "C", "C", "C", "C", "C", "C", "Si", "Si", "Si", "Si", "Si", "Si", "Si", "Si", "C", "C", "C", "C", "C", "C", "C", "C", "Si", "Si", "Si", "Si", "Si", "Si", "Si", "Si", "C", "C", "C", "C", "C", "C", "C", "C", "Si", "Si", "Si", "Si", "Si", "Si", "Si", "Si", "C", "C", "C", "C", "C", "C", "C", "C", "Si", "Si", "Si", "Si", "Si", "Si", "Si", "Si", "C", "C", "C", "C", "C", "C", "C", "C", "Si", "Si", "Si", "Si", "Si", "Si", "Si", "Si", "C", "C", "C", "C", "C", "C", "C", "C", "Si", "Si", "Si", "Si", "Si", "Si", "Si", "Si", "Pd", "Pd", "Pd", "Pd", "Pd", "Pd", "Pd", "Si", "Sn", "Sn", "Sn", "Pd", "Pd", "Pd", "Pd", "Pd", "Pd", "Pd", "Sn", "Pd", "Sn", "Pd", "Sn", "Pd", "Pd", "Pd", "Pd", "Pd", "Pd", "Pd", "Sn", "Pd", "Sn", "Pd", "Sn"], "cartesian_positions_angstrom": [[-9.134, 0.823, -14.587], [-5.085, 0.77, -14.53], [-0.857, 0.827, -14.549], [-5.056, 3.432, -14.752], [-9.162, 3.468, -14.562], [-0.878, 3.499, -14.478], [-7.107, 4.822, -13.395], [-3.006, 2.092, -13.387], [-3.026, 4.805, -13.285], [-11.116, 4.836, -13.219], [-7.07, 2.201, -13.191], [-11.15, 2.098, -13.055], [-1.136, 1.013, -11.401], [-4.894, 1.096, -11.346], [-9.398, 3.475, -11.247], [-5.841, 3.764, -11.2], [-0.087, 3.659, -11.105], [-7.957, 0.69, -11.084], [-2.971, 3.274, -11.052], [-6.422, 1.922, -9.795], [-11.949, 1.718, -9.755], [-10.774, 4.698, -9.745], [-3.031, 1.4, -9.734], [-7.682, 4.167, -9.739], [-4.308, 4.662, -9.72], [-9.54, 1.66, -9.701], [-1.684, 4.658, -9.701], [-6.174, 1.771, -7.916], [-12.296, 1.783, -7.882], [-4.598, 4.454, -7.87], [-7.7, 4.418, -7.871], [-3.07, 1.766, -7.866], [-10.766, 4.442, -7.868], [-1.53, 4.464, -7.838], [-9.247, 1.767, -7.84], [-4.617, 2.663, -7.281], [-1.532, 2.669, -7.265], [-6.154, 5.323, -7.268], [-9.23, 5.321, -7.227], [-7.705, 2.647, -7.229], [-10.773, 2.671, -7.219], [-12.298, 0.013, -7.224], [-3.07, 0.007, -7.186], [-9.227, -0.006, -5.342], [-10.772, 2.67, -5.335], [-6.157, 5.328, -5.369], [-7.694, 2.658, -5.343], [-3.078, 5.328, -5.317], [-4.621, 2.662, -5.374], [0.004, 0.004, -5.339], [-1.538, 2.665, -5.362], [-10.768, 4.443, -4.708], [-0.003, 1.78, -4.713], [-7.689, 4.438, -4.716], [-9.232, 1.773, -4.712], [-4.621, 4.436, -4.719], [-6.152, 1.773, -4.721], [-1.535, 4.438, -4.712], [-3.078, 1.781, -4.718], [-10.768, 4.441, -2.831], [0.0, 1.776, -2.831], [-7.692, 4.441, -2.831], [-9.23, 1.776, -2.831], [-4.615, 4.441, -2.831], [-6.153, 1.776, -2.831], [-1.538, 4.441, -2.831], [-3.077, 1.776, -2.831], [0.0, 3.553, -2.204], [-1.538, 0.888, -2.204], [-9.23, 3.553, -2.204], [-10.768, 0.888, -2.204], [-6.153, 3.553, -2.204], [-7.692, 0.888, -2.204], [-3.077, 3.553, -2.204], [-4.615, 0.888, -2.204], [0.0, 3.553, -0.317], [-1.538, 0.888, -0.317], [-9.23, 3.553, -0.317], [-10.768, 0.888, -0.317], [-6.153, 3.553, -0.317], [-7.692, 0.888, -0.317], [-3.077, 3.553, -0.317], [-4.615, 0.888, -0.317], [-9.23, 0.0, 0.314], [-10.768, 2.664, 0.314], [-6.153, 5.329, 0.314], [-7.692, 2.664, 0.314], [-3.077, 5.329, 0.314], [-4.615, 2.664, 0.314], [0.0, 0.0, 0.314], [-1.538, 2.664, 0.314], [-9.23, 0.0, 2.206], [-10.768, 2.664, 2.206], [-6.153, 5.329, 2.206], [-7.692, 2.664, 2.206], [-3.077, 5.329, 2.206], [-4.615, 2.664, 2.206], [0.0, 0.0, 2.206], [-1.538, 2.664, 2.206], [0.0, 3.553, 2.831], [-1.538, 0.888, 2.831], [-9.23, 3.553, 2.831], [-10.768, 0.888, 2.831], [-6.153, 3.553, 2.831], [-7.692, 0.888, 2.831], [-3.077, 3.553, 2.831], [-4.615, 0.888, 2.831], [0.001, 3.546, 4.732], [-1.532, 0.883, 4.727], [-9.234, 3.555, 4.724], [-10.772, 0.887, 4.732], [-6.155, 3.56, 4.712], [-7.697, 0.892, 4.716], [-3.072, 3.555, 4.72], [-4.612, 0.896, 4.713], [-10.773, 4.44, 5.36], [-0.003, 1.771, 5.369], [-7.696, 4.445, 5.338], [-9.233, 1.778, 5.349], [-4.613, 4.448, 5.329], [-6.156, 1.782, 5.328], [-1.533, 4.435, 5.361], [-3.068, 1.778, 5.343], [-4.616, 4.454, 7.204], [-6.155, 1.785, 7.211], [-7.696, 4.45, 7.228], [-3.072, 1.776, 7.232], [-9.226, 1.78, 7.25], [-10.773, 4.442, 7.265], [-1.532, 4.428, 7.262], [-12.312, 1.767, 7.28], [-7.678, 2.68, 7.841], [-4.615, 2.682, 7.814], [-6.151, 0.009, 7.836], [-3.078, 5.323, 7.85], [-9.229, 5.328, 7.874], [-10.77, 2.664, 7.88], [-1.549, 2.656, 7.907], [-12.312, 5.316, 7.922], [-4.618, 2.704, 9.684], [-7.66, 2.712, 9.738], [-6.15, 0.021, 9.723], [-3.092, 5.311, 9.733], [-9.229, 0.009, 9.796], [-10.767, 2.657, 9.789], [-1.573, 2.637, 9.851], [-12.317, 5.295, 9.858], [-9.197, 1.797, 10.312], [-3.165, 1.745, 10.367], [-6.081, 1.774, 10.36], [-4.638, 4.459, 10.424], [-7.66, 4.511, 10.459], [-12.308, 1.76, 10.468], [-1.595, 4.428, 10.479], [-10.751, 4.422, 10.48], [-7.676, 2.536, 12.061], [-4.396, 1.154, 12.352], [-4.977, 3.882, 12.684], [-12.239, 2.11, 12.782], [-7.52, 5.152, 12.814], [-10.202, 4.095, 12.781], [-2.237, 4.528, 12.801], [0.003, 4.999, 13.229], [-9.762, 1.381, 13.45], [-2.347, 2.008, 13.85], [-6.282, 1.936, 14.174], [-8.503, 3.304, 14.986], [-4.183, 0.61, 15.242], [-12.443, 3.48, 15.184], [-12.453, 0.834, 15.306], [-4.199, 3.305, 15.331], [-8.286, 0.613, 15.527], [-2.174, 2.049, 16.758], [-2.139, 4.705, 16.648], [-6.245, 2.007, 16.83], [-6.213, 4.65, 16.658], [-10.38, 2.039, 16.715], [-10.441, 4.689, 16.597], [-12.438, 3.382, 18.123], [-12.445, 0.71, 18.159], [-4.2, 3.336, 18.229], [-4.182, 0.654, 18.158], [-8.313, 3.54, 17.949], [-8.319, 0.864, 18.315], [-2.148, 4.668, 19.586], [-2.171, 2.011, 19.622], [-6.256, 4.719, 19.585], [-6.212, 2.057, 19.565], [-10.385, 4.699, 19.49], [-10.418, 2.049, 19.544]]}, "structure_relaxed_in_r2scan": {"lattice_angstrom": [[0.0, 5.329, 0.0], [-12.307, 0.0, 0.0], [-3.399, -0.113, 35.676]], "species": ["Pd", "Pd", "Pd", "Pd", "Pd", "Pd", "Sn", "Pd", "Sn", "Sn", "Pd", "Pd", "Pd", "Pd", "Pd", "Pd", "Pd", "Pd", "Pd", "Si", "Si", "Si", "Si", "Si", "Si", "Si", "Si", "C", "C", "C", "C", "C", "C", "C", "C", "Si", "Si", "Si", "Si", "Si", "Si", "Si", "Si", "C", "C", "C", "C", "C", "C", "C", "C", "Si", "Si", "Si", "Si", "Si", "Si", "Si", "Si", "C", "C", "C", "C", "C", "C", "C", "C", "Si", "Si", "Si", "Si", "Si", "Si", "Si", "Si", "C", "C", "C", "C", "C", "C", "C", "C", "Si", "Si", "Si", "Si", "Si", "Si", "Si", "Si", "C", "C", "C", "C", "C", "C", "C", "C", "Si", "Si", "Si", "Si", "Si", "Si", "Si", "Si", "C", "C", "C", "C", "C", "C", "C", "C", "Si", "Si", "Si", "Si", "Si", "Si", "Si", "Si", "C", "C", "C", "C", "C", "C", "C", "C", "Si", "Si", "Si", "Si", "Si", "Si", "Si", "Si", "C", "C", "C", "C", "C", "C", "C", "C", "Si", "Si", "Si", "Si", "Si", "Si", "Si", "Si", "Pd", "Pd", "Pd", "Pd", "Pd", "Pd", "Pd", "Si", "Sn", "Sn", "Sn", "Pd", "Pd", "Pd", "Pd", "Pd", "Pd", "Pd", "Sn", "Pd", "Sn", "Pd", "Sn", "Pd", "Pd", "Pd", "Pd", "Pd", "Pd", "Pd", "Sn", "Pd", "Sn", "Pd", "Sn"], "cartesian_positions_angstrom": [[-9.047, 0.812, -14.554], [-4.922, 0.68, -14.508], [-0.749, 0.843, -14.68], [-4.91, 3.348, -14.94], [-9.091, 3.46, -14.458], [-0.765, 3.508, -14.475], [-6.972, 4.823, -13.428], [-2.881, 2.084, -13.394], [-2.869, 4.779, -13.366], [-11.07, 4.828, -13.243], [-6.887, 2.206, -13.327], [-11.128, 2.077, -12.994], [-1.151, 1.067, -11.341], [-4.813, 1.016, -11.391], [-9.291, 3.376, -11.27], [-6.07, 3.754, -11.071], [-0.082, 3.761, -11.081], [-7.848, 0.875, -11.164], [-3.048, 3.287, -11.073], [-6.251, 1.841, -9.783], [-11.961, 1.813, -9.772], [-10.66, 4.598, -9.731], [-3.039, 1.425, -9.74], [-7.85, 4.41, -9.727], [-4.378, 4.627, -9.725], [-9.551, 1.568, -9.714], [-1.751, 4.662, -9.713], [-6.17, 1.775, -7.909], [-12.298, 1.778, -7.892], [-4.608, 4.463, -7.86], [-7.726, 4.436, -7.864], [-3.078, 1.766, -7.869], [-10.769, 4.431, -7.847], [-1.547, 4.464, -7.851], [-9.26, 1.758, -7.844], [-4.615, 2.671, -7.274], [-1.537, 2.67, -7.278], [-6.164, 5.325, -7.262], [-9.249, 5.326, -7.198], [-7.719, 2.651, -7.252], [-10.778, 2.663, -7.214], [-12.309, 0.004, -7.242], [-3.077, 0.01, -7.186], [-9.236, -0.003, -5.322], [-10.776, 2.666, -5.329], [-6.162, 5.328, -5.36], [-7.698, 2.661, -5.355], [-3.082, 5.33, -5.316], [-4.622, 2.664, -5.366], [-0.003, 0.004, -5.346], [-1.541, 2.666, -5.364], [-10.776, 4.442, -4.709], [-0.008, 1.778, -4.718], [-7.695, 4.438, -4.717], [-9.235, 1.776, -4.712], [-4.623, 4.438, -4.72], [-6.157, 1.775, -4.726], [-1.538, 4.438, -4.717], [-3.08, 1.782, -4.721], [-10.768, 4.441, -2.831], [0.0, 1.776, -2.831], [-7.692, 4.441, -2.831], [-9.23, 1.776, -2.831], [-4.615, 4.441, -2.831], [-6.153, 1.776, -2.831], [-1.538, 4.441, -2.831], [-3.077, 1.776, -2.831], [0.0, 3.553, -2.204], [-1.538, 0.888, -2.204], [-9.23, 3.553, -2.204], [-10.768, 0.888, -2.204], [-6.153, 3.553, -2.204], [-7.692, 0.888, -2.204], [-3.077, 3.553, -2.204], [-4.615, 0.888, -2.204], [0.0, 3.553, -0.317], [-1.538, 0.888, -0.317], [-9.23, 3.553, -0.317], [-10.768, 0.888, -0.317], [-6.153, 3.553, -0.317], [-7.692, 0.888, -0.317], [-3.077, 3.553, -0.317], [-4.615, 0.888, -0.317], [-9.23, 0.0, 0.314], [-10.768, 2.664, 0.314], [-6.153, 5.329, 0.314], [-7.692, 2.664, 0.314], [-3.077, 5.329, 0.314], [-4.615, 2.664, 0.314], [0.0, 0.0, 0.314], [-1.538, 2.664, 0.314], [-9.23, 0.0, 2.206], [-10.768, 2.664, 2.206], [-6.153, 5.329, 2.206], [-7.692, 2.664, 2.206], [-3.077, 5.329, 2.206], [-4.615, 2.664, 2.206], [0.0, 0.0, 2.206], [-1.538, 2.664, 2.206], [0.0, 3.553, 2.831], [-1.538, 0.888, 2.831], [-9.23, 3.553, 2.831], [-10.768, 0.888, 2.831], [-6.153, 3.553, 2.831], [-7.692, 0.888, 2.831], [-3.077, 3.553, 2.831], [-4.615, 0.888, 2.831], [0.002, 3.548, 4.724], [-1.534, 0.884, 4.721], [-9.232, 3.552, 4.719], [-10.77, 0.888, 4.727], [-6.155, 3.557, 4.709], [-7.693, 0.89, 4.714], [-3.072, 3.555, 4.714], [-4.612, 0.896, 4.71], [-10.77, 4.44, 5.356], [-0.004, 1.773, 5.364], [-7.695, 4.443, 5.34], [-9.229, 1.776, 5.35], [-4.613, 4.448, 5.327], [-6.154, 1.781, 5.334], [-1.533, 4.436, 5.356], [-3.069, 1.779, 5.343], [-4.615, 4.454, 7.194], [-6.154, 1.784, 7.214], [-7.695, 4.445, 7.225], [-3.069, 1.78, 7.226], [-9.224, 1.777, 7.244], [-10.769, 4.438, 7.247], [-1.532, 4.434, 7.249], [-12.314, 1.771, 7.266], [-7.68, 2.678, 7.857], [-4.61, 2.685, 7.819], [-6.15, 0.002, 7.839], [-3.081, 5.328, 7.844], [-9.229, 5.325, 7.878], [-10.769, 2.66, 7.874], [-1.548, 2.664, 7.913], [-12.305, 5.319, 7.904], [-4.609, 2.713, 9.684], [-7.668, 2.71, 9.756], [-6.15, 0.009, 9.714], [-3.097, 5.323, 9.72], [-9.231, 0.0, 9.786], [-10.771, 2.65, 9.771], [-1.566, 2.663, 9.856], [-12.304, 5.308, 9.816], [-9.216, 1.782, 10.334], [-3.153, 1.751, 10.392], [-6.082, 1.767, 10.327], [-4.636, 4.462, 10.442], [-7.661, 4.512, 10.482], [-12.309, 1.763, 10.469], [-1.58, 4.471, 10.438], [-10.756, 4.413, 10.444], [-7.638, 2.453, 12.072], [-4.658, 1.345, 12.312], [-4.836, 4.057, 12.776], [-12.288, 1.825, 12.818], [-7.496, 5.055, 12.856], [-10.266, 3.92, 12.711], [-2.19, 5.136, 12.651], [-0.017, 4.742, 13.288], [-9.711, 1.199, 13.402], [-2.511, 2.566, 13.542], [-6.327, 1.997, 14.276], [-8.671, 3.236, 14.912], [-3.922, 0.612, 15.008], [-12.448, 3.314, 15.198], [-12.46, 0.67, 15.338], [-4.225, 3.285, 15.461], [-8.289, 0.552, 15.605], [-2.131, 2.029, 16.73], [-2.12, 4.668, 16.666], [-6.257, 2.011, 16.907], [-6.145, 4.691, 16.615], [-10.4, 1.986, 16.738], [-10.486, 4.646, 16.594], [-12.44, 3.352, 18.185], [-12.453, 0.672, 18.194], [-4.148, 3.245, 18.316], [-4.129, 0.568, 18.034], [-8.328, 3.644, 17.835], [-8.338, 0.951, 18.41], [-2.144, 4.662, 19.624], [-2.121, 2.004, 19.633], [-6.235, 4.712, 19.504], [-6.167, 2.032, 19.594], [-10.381, 4.701, 19.527], [-10.477, 2.048, 19.549]]}}], "notes_on_the_results": {"notes": ["in 1 of its 3 cells the two crystals have mixed, so the interface isn't abrupt: the barrier there is that of the mixed layer found, and not of the contact's own crystal and face, and the interface energy includes the heat of that reaction, as far as this thin cell and short search let it go", "the search could add or remove atoms at the chemical potentials given, as if from a reservoir, and the interface energy includes what that gained; had the two crystals been their only source, with pure elements left over, the same cells would give 1.78 J/m², or less if those elements reacted in turn"]}, "run_times": ["structure search with the learned potential PET-MAD, 3 runs (73 to 221 atoms): 435 to 1,351 s each on 16 vCPUs (AMD EPYC).", "r²SCAN relaxation in our DFT code, 3 runs (73 to 221 atoms): 64 to 536 s each on 16 vCPUs (AMD EPYC).", "r²SCAN single point in our DFT code (221 atoms): 1,227 s on 16 vCPUs (AMD EPYC).", "r²SCAN single point in our DFT code, 2 runs (73 to 190 atoms): 67 to 254 s each on 16 vCPUs (AMD EPYC)."]}